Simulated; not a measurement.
{"title": "GeCl₂(g) + Cl* → GeCl₃*, at a surface Ge atom on Cl-covered Ge(111)", "sort": "insertion in a surface bond", "process": "epitaxy on Ge from the vapour, or its doping, pretreatment or contamination", "equation": "GeCl₂(g) + Cl* → GeCl₃*", "surface": "Cl-covered Ge(111): unreconstructed. Each dangling bond bears Cl. The site is a surface Ge atom. In the equation, * marks a group on the surface.", "molecules": ["dichlorogermylene"], "series": [{"series": "insertion in a surface bond, as the reaction changes (crystal: Ge; face: (111); cover of the other sites: Cl; at a surface Ge atom)", "what_changes": "the reaction", "here": "GeCl₂(g) + Cl* → GeCl₃*"}, {"series": "insertion in a surface bond, as the crystal changes (reaction: GeCl₂(g) + Cl* → GeCl₃*; face: (111); cover of the other sites: Cl)", "what_changes": "the crystal", "here": "Ge, at a surface Ge atom"}, {"series": "insertion in a surface bond, as the face changes (reaction: GeCl₂(g) + Cl* → GeCl₃*; crystal: Ge; cover of the other sites: Cl; at a surface Ge atom)", "what_changes": "the face", "here": "(111)"}], "method": {"slab": "The slab has 8 atomic layers, and was built at the bulk's r²SCAN+rVV10 lattice constants. Its lowest two layers are held, as is the underside's ending of H. The top's reconstruction and cover were chosen, and weren't tested against others. For this record DFT relaxed all but the 27 held atoms of the slab's 90 (Ge₇₂H₉Cl₉), in a periodic cell of 12.00 by 12.00 Å at 120° (1.25 nm²) that is 30 Å high.", "dft": "Plane-wave PAW DFT in our DFT code, with a cutoff of 510 eV (around which the plane waves fade out), a 2×2 mesh of k-points shifted from Γ by 0.5 and 0.5 of a step, Gaussian smearing of 0.02 eV and a dipole correction. Each gas is one molecule in a box, at the same cutoff. Structures were converged on r²SCAN+rVV10's own forces, to 0.03 eV/Å unless a doubt says otherwise, by our optimiser, in which a learned potential only chooses the next point. Each energy is then a single point with a search for lower electronic states, magnetic ones included. The values in HSE06-D3(BJ), rev-vdW-DF2 and RPBE are such single points on r²SCAN+rVV10's structures, and not those methods' own minima or saddles. RPBE has no dispersion term, so can put a state that dispersion binds, as it does a large adsorbed molecule, far too high.", "search": "Paths were searched with the potential PET-MAD (PET-MAD-S 1.6, learned from r²SCAN without spin), with D3(BJ) added. From 1 choice of reacting atoms it relaxed 104 poses with the bonds half made, tried to climb from 10 of them to saddles, and drove the bonds from 10 other starts, and found 20 paths, repeats included. 2 of the lowest paths were then tried in DFT. The record gives one that runs downhill from the gas if there is one, and otherwise the lowest, preferring those without side reactions. Each saddle has a negative curvature in DFT, and was followed down on both sides. A lower path, or another reaction altogether, may exist. Any barrier between the gas and the path's start wasn't searched for in DFT.", "clusters": "A value “on a cluster” is the slab's in HSE06-D3(BJ), plus the named method's less HSE06-D3(BJ)'s on H9Cl3Ge5, which is cut from each structure around the reacting atoms, with H on its 9 cut bonds. A gas is its own cluster. Those runs are our DFT code's, all-electron and scalar-relativistic, with the functionals in x2c-TZVPPall with added diffuse functions, and with no counterpoise correction. CCSD(T) is on restricted Hartree–Fock orbitals, with a frozen core and frozen natural orbitals, in x2c-TZVPPall, and MP2 adds the step to x2c-QZVPPall with diffuse functions, without extrapolating. Whatever the cluster leaves out, such as most of a molecule's binding by dispersion, stays the hybrid's. As a test of the cut, the change from r²SCAN+rVV10 to HSE06-D3(BJ) in the barrier differs by 0.03 eV between cluster and slab, or 3% of that value.", "zero_point_terms": "They are harmonic, from the vibrations of 8 atoms at and around the reacting bonds, with all the others held. Each is for r²SCAN+rVV10's own states, and needn't suit a method whose value is between others.", "warnings": "The optimiser's points go through the program's interface for dynamics, which can warn of a trajectory's energy whenever the search jumps to an unrelated structure. A real change of electronic state at a given structure shows against its single point, and is then listed as a doubt."}, "known_errors": ["This sort of step hasn't been checked against measurements. Where 17 of our saddles' energies from the gas were set against experiments, mostly for small molecules on silicon and metals, r²SCAN+rVV10 was off by 0.38 eV on average (70% of their mean size), and too low in 16. On the same structures the error was 0.30 eV (55%) in rev-vdW-DF2, 0.28 eV (51%) in RPBE.", "In 94 random steps of this kind, a second search with two to four times the tries found a path more than 0.1 eV lower, or one with no barrier, in 6, where barriers averaged 1.0 eV. Six slower ones hadn't ended, and neither search can find a mechanism that wasn't among its routes.", "On our structures, mostly of non-metals, VASP's single points repeated 133 of r²SCAN+rVV10's barriers to 0.008 eV on average (1% of their mean size), and 159 reaction energies to 0.012 eV (1%). A finer k-mesh moved such values by under 0.01 eV on average (under 1%), and by 0.17 eV at most.", "Energies are electronic ones, extrapolated to no smearing, with no zero-point, thermal or entropy terms and no spin–orbit coupling. They hold for this slab and coverage, and the slab's size wasn't varied for this case."], "reacting_bonds": {"site_and_mechanism": "the Ge atom enters the Ge–Cl bond", "bonds_to_form": ["Ge91–Ge5", "Ge91–Cl89"], "bonds_to_break": ["Ge5–Cl89"]}, "outcome": "One saddle was found on the path.", "values": [{"quantity": "barrier", "definition": "The energy of the saddle less that of the path's start.", "eV": {"r²SCAN+rVV10": 0.88, "CCSD(T) on a cluster": 1.19, "HSE06-D3(BJ)": 0.97, "rev-vdW-DF2": 0.92, "RPBE": 1.48, "ωB97M-V on a cluster": 1.21}, "agreement": "The slab's 3 methods with dispersion span 0.09 eV, or 10% of r²SCAN+rVV10's value.", "zero_point_term_to_add_eV": {"r²SCAN+rVV10": 0.01}}, {"quantity": "saddle's energy from the gas", "definition": "The energy of the saddle less that of the reactants apart. It's negative where the saddle lies below the gas's level.", "eV": {"r²SCAN+rVV10": 0.57, "CCSD(T) on a cluster": 0.82, "HSE06-D3(BJ)": 0.57, "rev-vdW-DF2": 0.65, "RPBE": 1.63, "ωB97M-V on a cluster": 0.83}, "agreement": "The slab's 3 methods with dispersion agree on the sign, and span 0.08 eV, or 14% of r²SCAN+rVV10's value. RPBE, without dispersion, has the same sign as r²SCAN+rVV10.", "zero_point_term_to_add_eV": {"r²SCAN+rVV10": 0.02}}, {"quantity": "reverse barrier", "definition": "The energy of the saddle less that of the path's end.", "eV": {"r²SCAN+rVV10": 0.87, "CCSD(T) on a cluster": 1.07, "HSE06-D3(BJ)": 0.95, "rev-vdW-DF2": 0.63, "RPBE": 0.65, "ωB97M-V on a cluster": 0.97}, "agreement": "The slab's 3 methods with dispersion span 0.32 eV, or 37% of r²SCAN+rVV10's value.", "zero_point_term_to_add_eV": {"r²SCAN+rVV10": -0.02}}, {"quantity": "largest rise", "definition": "Each method's own largest rise from one state to a later one, between the reactants and the products, among the states that it calculated. In r²SCAN+rVV10 it's from the path's start to the saddle.", "eV": {"r²SCAN+rVV10": 0.88, "CCSD(T) on a cluster": 1.19, "HSE06-D3(BJ)": 0.97, "rev-vdW-DF2": 0.92, "RPBE": 1.63, "ωB97M-V on a cluster": 1.21}, "agreement": "The slab's 3 methods with dispersion span 0.09 eV, or 10% of r²SCAN+rVV10's value.", "zero_point_term_to_add_eV": {"r²SCAN+rVV10": 0.01}}, {"quantity": "adsorption energy", "definition": "The energy of the path's start less that of the reactants apart. It's negative where the gas binds, before it reacts. Only places near the reacting sites were searched.", "eV": {"r²SCAN+rVV10": -0.31, "CCSD(T) on a cluster": -0.37, "HSE06-D3(BJ)": -0.4, "rev-vdW-DF2": -0.27, "RPBE": 0.16, "ωB97M-V on a cluster": -0.38}, "agreement": "The slab's 3 methods with dispersion agree on the sign, and span 0.13 eV, or 42% of r²SCAN+rVV10's value. RPBE, without dispersion, has the opposite sign to r²SCAN+rVV10.", "zero_point_term_to_add_eV": {"r²SCAN+rVV10": 0.01}}, {"quantity": "reaction energy", "definition": "The energy of the path's end less that of the reactants apart. It's negative where the step releases energy. The product is the minimum in which this path ends, and may not be the lowest.", "eV": {"r²SCAN+rVV10": -0.3, "CCSD(T) on a cluster": -0.25, "HSE06-D3(BJ)": -0.38, "rev-vdW-DF2": 0.02, "RPBE": 0.98, "ωB97M-V on a cluster": -0.14}, "agreement": "The slab's 3 methods with dispersion lie on both sides of zero, and span 0.40 eV, or 133% of r²SCAN+rVV10's value. RPBE, without dispersion, has the opposite sign to r²SCAN+rVV10.", "zero_point_term_to_add_eV": {"r²SCAN+rVV10": 0.04}}], "rate_constants": {"about": "log₁₀ of rates in s⁻¹ over one saddle at one site, by harmonic transition-state theory. Each takes its method's energies, and r²SCAN+rVV10's quantum vibrations of the atoms that the zero-point terms cover, with those under 50 cm⁻¹ raised to that. The spread is that of the methods with dispersion. It isn't the whole error, since tunnelling, other paths, anharmonic motion and the other atoms' entropy are left out. None is given where a barrier is too low for the theory, or from a molecule that the method binds by under 3kT. They haven't been checked against measurements, and aren't rates of growth or etching.", "tables": [{"of": "From the gas over the saddle. It's for a free site and an ideal gas at 1 Torr, and holds while adsorbed molecules mostly desorb again. None is given where they would mostly fill the site.", "rates": [{"celsius": 300, "log10_per_second": {"r²SCAN+rVV10": -5.1, "CCSD(T) on a cluster": -7.3, "HSE06-D3(BJ)": -5.1, "rev-vdW-DF2": -5.8, "RPBE": -14.4, "ωB97M-V on a cluster": -7.4}, "spread_in_decades": 2.3}, {"celsius": 400, "log10_per_second": {"r²SCAN+rVV10": -4.3, "CCSD(T) on a cluster": -6.1, "HSE06-D3(BJ)": -4.2, "rev-vdW-DF2": -4.8, "RPBE": -12.2, "ωB97M-V on a cluster": -6.1}, "spread_in_decades": 1.9}, {"celsius": 500, "log10_per_second": {"r²SCAN+rVV10": -3.6, "CCSD(T) on a cluster": -5.2, "HSE06-D3(BJ)": -3.6, "rev-vdW-DF2": -4.1, "RPBE": -10.5, "ωB97M-V on a cluster": -5.2}, "spread_in_decades": 1.6}]}, {"of": "From the path's start over the saddle. The molecule can desorb instead, so this doesn't rank gases by how readily they react.", "rates": [{"celsius": 300, "log10_per_second": {"r²SCAN+rVV10": 3.5, "CCSD(T) on a cluster": 0.8, "HSE06-D3(BJ)": 2.7, "rev-vdW-DF2": 3.2, "RPBE": null, "ωB97M-V on a cluster": 0.6}, "spread_in_decades": 2.9}, {"celsius": 400, "log10_per_second": {"r²SCAN+rVV10": 4.6, "CCSD(T) on a cluster": 2.4, "HSE06-D3(BJ)": 4.0, "rev-vdW-DF2": 4.4, "RPBE": null, "ωB97M-V on a cluster": 2.2}, "spread_in_decades": 2.4}, {"celsius": 500, "log10_per_second": {"r²SCAN+rVV10": 5.5, "CCSD(T) on a cluster": 3.5, "HSE06-D3(BJ)": 4.9, "rev-vdW-DF2": 5.3, "RPBE": null, "ωB97M-V on a cluster": 3.4}, "spread_in_decades": 2.1}]}, {"of": "Backwards from the path's end over the saddle.", "rates": [{"celsius": 300, "log10_per_second": {"r²SCAN+rVV10": 5.2, "CCSD(T) on a cluster": 3.5, "HSE06-D3(BJ)": 4.5, "rev-vdW-DF2": 7.4, "RPBE": 7.1, "ωB97M-V on a cluster": 4.3}, "spread_in_decades": 3.9}, {"celsius": 400, "log10_per_second": {"r²SCAN+rVV10": 6.3, "CCSD(T) on a cluster": 4.9, "HSE06-D3(BJ)": 5.8, "rev-vdW-DF2": 8.2, "RPBE": 8.0, "ωB97M-V on a cluster": 5.6}, "spread_in_decades": 3.3}, {"celsius": 500, "log10_per_second": {"r²SCAN+rVV10": 7.2, "CCSD(T) on a cluster": 5.9, "HSE06-D3(BJ)": 6.7, "rev-vdW-DF2": 8.8, "RPBE": 8.6, "ωB97M-V on a cluster": 6.5}, "spread_in_decades": 2.9}]}]}, "states": {"about": "All of these are r²SCAN+rVV10's, unless a key names another method. An atom's number is its place in the cell, and a bonded neighbour is any atom within about 1.3 times the sum of the covalent radii, which at a saddle can be a mere contact. Energies count from the surface before the step, with any arriving gas far away. An imaginary wavenumber is from DFT's curvature along a direction that the optimiser's model gave, so its size is a lower limit. Bader's charges are left out where their basins were doubtful, and on a slab with covalent bonds between like atoms, where their signs can mislead. Löwdin's are on another scale, and are too positive by the electrons that their orbitals miss, as their mean shows. A slab's gap and edges are those of the whole thin slab at its k-points, surface states and underside included, so they aren't the material's own. Those points omit Γ, so they can overstate even the slab's gap, and serve only to compare states. Where a molecule has no bound empty level, its LUMO is a state of its box. The dipole is the whole cell's, and is positive where its positive end is on top.", "in_order": [{"state": "the surface before the step", "is": "a minimum", "lengths_Å": {"Ge5–Cl89": 2.15}, "bonded_neighbours_Å": {"Ge5": "Cl89 2.15, Ge18 2.44, Ge14 2.44, Ge17 2.44", "Cl89": "Ge5 2.15"}, "loewdin_charges_e": {"Ge5": 0.34, "Cl89": -0.19, "mean of all atoms": 0.03}, "gap_eV": {"r²SCAN+rVV10": 1.17, "HSE06-D3(BJ)": 1.54}, "band_edges_from_the_vacuum_eV": {"r²SCAN+rVV10": {"highest_filled": -6.24, "lowest_empty": -5.07}, "HSE06-D3(BJ)": {"highest_filled": -6.49, "lowest_empty": -4.95}}, "dipole_e_Å": -1.17}, {"state": "the arriving gas", "is": "a molecule of GeCl₂", "bonded_neighbours_Å": {"Ge91": "Cl92 2.18, Cl93 2.18"}, "loewdin_charges_e": {"Ge91": 0.61, "mean of all atoms": 0.05}, "homo_lumo_gap_eV": {"r²SCAN+rVV10": 3.62, "HSE06-D3(BJ)": 4.37}}, {"state": "the path's start", "is": "a minimum", "energy_eV": -0.31, "lengths_Å": {"Ge91–Ge5": 5.23, "Ge91–Cl89": 3.37, "Ge5–Cl89": 2.16}, "bonded_neighbours_Å": {"Ge5": "Cl89 2.16, Ge14 2.43, Ge18 2.43, Ge17 2.44", "Cl89": "Ge5 2.16", "Ge91": "Cl92 2.19, Cl93 2.19"}, "loewdin_charges_e": {"Ge5": 0.33, "Cl89": -0.18, "Ge91": 0.57, "mean of all atoms": 0.03}, "gap_eV": {"r²SCAN+rVV10": 1.17, "HSE06-D3(BJ)": 1.54}, "dipole_e_Å": -1.37}, {"state": "the saddle", "is": "a saddle", "energy_eV": 0.57, "lengths_Å": {"Ge91–Ge5": 2.75, "Ge91–Cl89": 2.37, "Ge5–Cl89": 2.55}, "angles_deg": {"Cl89–Ge5–Ge91": 53, "Ge5–Cl89–Ge91": 68}, "imaginary_wavenumber_per_cm": 118, "bonded_neighbours_Å": {"Ge5": "Ge14 2.47, Ge18 2.47, Ge17 2.50, Cl89 2.55", "Cl89": "Ge91 2.37, Ge5 2.55", "Ge91": "Cl92 2.17, Cl93 2.17, Cl89 2.37"}, "loewdin_charges_e": {"Ge5": 0.23, "Cl89": -0.19, "Ge91": 0.61, "mean of all atoms": 0.03}, "gap_eV": {"r²SCAN+rVV10": 0.83, "HSE06-D3(BJ)": 1.21}, "dipole_e_Å": -1.34}, {"state": "the path's end", "is": "a minimum", "energy_eV": -0.3, "lengths_Å": {"Ge91–Ge5": 2.53, "Ge91–Cl89": 2.13, "Ge5–Cl89": 3.85}, "bonded_neighbours_Å": {"Ge5": "Ge18 2.46, Ge14 2.46, Ge17 2.47, Ge91 2.53", "Cl89": "Ge91 2.13", "Ge91": "Cl89 2.13, Cl92 2.13, Cl93 2.13, Ge5 2.53"}, "loewdin_charges_e": {"Ge5": 0.02, "Cl89": -0.2, "Ge91": 0.8, "mean of all atoms": 0.03}, "gap_eV": {"r²SCAN+rVV10": 1.17, "HSE06-D3(BJ)": 1.54}, "dipole_e_Å": -1.23}]}, "structures": {"about": "Positions in Å of the reacting groups and the atoms that hold them, with the vacuum along +z. The slab is periodic in its plane, so two bonded atoms may be printed a cell apart. The minima and saddles are r²SCAN+rVV10's.", "the path's start": "Ge5 2.01 5.77 18.08; Ge14 2.01 3.45 17.32; Ge17 0.01 6.92 17.32; Ge18 4.01 6.93 17.32; Cl89 1.98 5.78 20.24; Ge91 3.81 4.75 22.88; Cl92 3.50 6.87 23.33; Cl93 1.82 3.95 23.34", "the saddle": "Ge5 2.09 5.71 18.38; Ge14 2.03 3.44 17.41; Ge17 0.09 6.87 17.43; Ge18 4.03 6.91 17.42; Cl89 0.86 6.33 20.53; Ge91 2.92 5.25 20.96; Cl92 3.76 6.68 22.35; Cl93 2.21 3.76 22.37", "the path's end": "Ge5 2.03 5.75 18.39; Ge14 2.05 3.49 17.42; Ge17 0.03 6.87 17.47; Ge18 3.97 6.94 17.44; Cl89 0.05 5.96 21.69; Ge91 2.03 5.77 20.92; Cl92 3.10 7.39 21.77; Cl93 2.82 4.05 21.88"}, "run_times": ["relaxations with the learned potential PET-MAD and D3(BJ) (90 atoms): 25 s on 8 vCPUs (AMD EPYC).", "search for the step's paths with the learned potential PET-MAD and D3(BJ) (93 atoms): 422 s on 16 vCPUs (AMD EPYC).", "r²SCAN+rVV10 relaxation in our DFT code, with the learned potential PET-MAD choosing the steps, 2 runs (90 to 93 atoms): 91 to 141 s each on 16 vCPUs (AMD EPYC, Intel Xeon).", "r²SCAN+rVV10 single point in our DFT code, with a search for lower electronic states, 5 runs (90 to 93 atoms): 152 to 590 s each on 16 vCPUs (AMD EPYC, AMD EPYC 9755, Intel Xeon).", "r²SCAN+rVV10 relaxation of a molecule in our DFT code, with the learned potential PET-MAD choosing the steps (3 atoms): 22 s on 8 vCPUs (Intel Xeon).", "r²SCAN+rVV10 single point of a molecule in our DFT code, with a search for lower electronic states (3 atoms): 21 s on 8 vCPUs (AMD EPYC).", "r²SCAN+rVV10 search for saddles and their ends in our DFT code, with the learned potential PET-MAD choosing the steps (93 atoms): 871 s on 16 vCPUs (AMD EPYC).", "rev-vdW-DF2 single point of a molecule in our DFT code, with a search for lower electronic states (3 atoms): 19 s on 8 vCPUs (AMD EPYC).", "RPBE single point of a molecule in our DFT code, with a search for lower electronic states (3 atoms): 12 s on 8 vCPUs (AMD EPYC).", "HSE06-D3(BJ) single point of a molecule in our DFT code, with a search for lower electronic states (3 atoms): 21 s on 8 vCPUs (AMD EPYC).", "rev-vdW-DF2 single point in our DFT code, with a search for lower electronic states (90 atoms): 210 s on 16 vCPUs (Intel Xeon).", "RPBE single point in our DFT code, with a search for lower electronic states (90 atoms): 189 s on 16 vCPUs (Intel Xeon).", "HSE06-D3(BJ) single point in our DFT code, with a search for lower electronic states (90 atoms): 1,581 s on 16 vCPUs (AMD EPYC 9755).", "rev-vdW-DF2 single points on 3 structures in our DFT code, with a search for lower electronic states (93 atoms): 1,649 s on 16 vCPUs (Intel Xeon).", "RPBE single points on 3 structures in our DFT code, with a search for lower electronic states (93 atoms): 707 s on 16 vCPUs (AMD EPYC 9755).", "HSE06-D3(BJ) single points on 3 structures in our DFT code, with a search for lower electronic states (93 atoms): 5,037 s on 16 vCPUs (AMD EPYC 9755).", "r²SCAN+rVV10 force constants by finite differences in our DFT code, 4 runs (90 to 93 atoms): 599 to 2,389 s each on 16 vCPUs (AMD EPYC, Intel Xeon, Intel Xeon 6975P-C, Intel Xeon Platinum 8488C).", "r²SCAN+rVV10 force constants by finite differences in our DFT code (3 atoms): 50 s on 8 vCPUs (AMD EPYC).", "single points of a molecule or a capped cluster in HSE06-D3(BJ), ωB97M-V, r²SCAN+rVV10, in a triple-zeta basis, in our DFT code, 5 runs (3 to 17 atoms): 7 to 78 s each on 8 vCPUs (AMD EPYC, AMD EPYC 9755, Intel Xeon).", "CCSD(T) of a molecule or a capped cluster in a triple-zeta basis, with MP2 in a quadruple-zeta one, in our DFT code (14 atoms): 60 s on 16 vCPUs (Intel Xeon).", "CCSD(T) of a molecule or a capped cluster in a triple-zeta basis, with MP2 in a quadruple-zeta one, in our DFT code (3 atoms): 14 s on 8 vCPUs (AMD EPYC 9755).", "CCSD(T) of a molecule or a capped cluster in a triple-zeta basis, with MP2 in a quadruple-zeta one, in our DFT code, 3 runs (17 atoms): 115 to 208 s each on 32 vCPUs (Intel Xeon)."]}